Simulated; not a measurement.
{"formula": "Tl3Bi2InSe6", "space_group": "C2/m", "property": "electric field gradients and quadrupole couplings", "method": {"name": "r²SCAN+rVV10", "program": "dft", "known_error": "In our tests on 74 crystals, 83 quadrupole couplings of various elements lay typically 10% from the measured ones, and within 25% four times in five, though small ones can be far off."}, "notes": ["The gradients are for atoms at rest. Vzz is the tensor's principal value of largest size. A coupling is the size of eQVzz/h, for the isotope's tabulated quadrupole moment Q (Stone, IAEA, INDC(NDS)-0833, 2021, and for Bi arXiv:2503.19488). A site's number counts its element's sites in the structure's order. The gradients are calculated with harder PAW data than usual, which can change the gradients at elements other than Bi by about a tenth.", "Spin–orbit coupling is left out, which can move the gradients at and beside Tl, Bi and In. In our tests it moved some heavy elements' by next to nothing, and Bi's in Bi₂Se₃ by over half.", "The remaining notes are on the crystal's structure and ground state.", "The ground state's two gaps alone don't show whether spin–orbit coupling has inverted the bands.", "Without spin–orbit coupling, the gap in r²SCAN+rVV10 of a compound of Pb, Bi or Po can be far wider than the real one, as it is in PbTe and Bi₂Te₃.", "With spin–orbit coupling a gap in r²SCAN+rVV10 is usually too narrow, unless the bands are inverted, so it needn't be nearer the real one than the gap without."], "caution": "Some of these results are doubtful; see the notes after them.", "structure": {"cell": {"a": 7.237, "b": 12.5, "c": 7.952, "beta": 107.64}, "sites": [["Tl", "2a", 0, 0, 0], ["Tl", "4g", 0, 0.3285, 0], ["Bi", "4h", 0, 0.1661, 0.5], ["In", "2d", 0, 0.5, 0.5], ["Se", "4i", 0.2555, 0, 0.7164], ["Se", "8j", 0.2276, 0.3419, 0.7096]], "relaxed_in": "r²SCAN+rVV10", "starting_structure": "a calculated one from the Alexandria database"}, "values": {"sites": {"Tl1": {"Vzz_1e21_V_per_m2": -8.46, "asymmetry": 0.54}, "Tl2": {"Vzz_1e21_V_per_m2": -7.15, "asymmetry": 0.03}, "Bi": {"Vzz_1e21_V_per_m2": 1.1, "asymmetry": 0.51, "Vzz_axis": "at 54° to its shortest bond (to Se)", "isotope": "209Bi", "quadrupole_coupling_size_MHz": 11.2, "highest_NQR_line_MHz": 1.83}, "In": {"Vzz_1e21_V_per_m2": 1.82, "asymmetry": 0.35, "isotope": "115In", "quadrupole_coupling_size_MHz": 33.9, "highest_NQR_line_MHz": 5.59}, "Se1": {"Vzz_1e21_V_per_m2": 1.58, "asymmetry": 0.56}, "Se2": {"Vzz_1e21_V_per_m2": 1.93, "asymmetry": 0.96}}}, "ground_state": {"method": "r²SCAN+rVV10", "program": "dft", "energy_above_hull_meV_per_atom": 10, "magnetic_order": "none"}, "notes_on_the_results": {"notes": ["By Löwdin's projections, Bi's p orbital along the axis of Vzz holds 0.76 electrons, and the two across it 0.77 each on average. These counts move charge from anions to cations, so they compare only between sites with like neighbours, and to about 0.03 electron. In our tests an imbalance of under 0.2 electron followed the gradient poorly.", "Where the asymmetry is near 1, Vzz's sign and axis say little."]}, "run_times": {"this_property": ["r²SCAN+rVV10 single point with electric field gradients (12 atoms, 5×5×5 k-mesh, 800 eV cutoff): 28 s on 16 vCPUs (Intel Xeon).", "r²SCAN+rVV10 single point (12 atoms, 5×5×5 k-mesh): 14 s on 16 vCPUs (Intel Xeon).", "Together these used 11 vCPU-minutes."]}}